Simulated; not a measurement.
{"formula": "V3Ni5Sb5", "space_group": "C2", "property": "refractive index and optical absorption", "method": {"name": "r²SCAN by independent particles, moved to HSE06's gap, without excitons, local fields, phonons or spin–orbit coupling", "program": "dft", "known_error": "In our tests on 54 crystals with direct gaps over 1.2 eV, it missed the refractive index measured below the gap by 3% on average, while Abbe numbers were about a quarter too high, and absorption near the edge was often only half the measured."}, "notes": ["If p, d or f levels of Sb form a band edge, spin–orbit coupling mixes them, which can brighten a weak or forbidden transition, though not one that parity forbids.", "The onsets share the error of HSE06's gap. In our tests on eight compounds of Cr, Fe, Co or Ni without moments, HSE06's gap was always wider than the measured one, by 0.5 to 2.3 eV, about as much as it lay above plain r²SCAN's.", "Coordinates of k are in the reciprocal axes of the conventional cell."], "caution": "The crystal's structure or ground state is in some doubt; see the notes after the results.", "structure": {"cell": {"a": 12.741, "b": 5.799, "c": 9.057, "beta": 134.96}, "sites": [["V", "2a", 0, 0, 0], ["V", "4c", 0.1971, 0.9885, 0.7966], ["Ni", "2b", 0, 0.1976, 0.5], ["Ni", "4c", 0.1099, 0.7602, 0.9169], ["Ni", "4c", 0.196, 0.238, 0.2751], ["Sb", "2a", 0, 0.5033, 0], ["Sb", "4c", 0.1146, 0.9821, 0.405], ["Sb", "4c", 0.1763, 0.4878, 0.7775]], "relaxed_in": "r²SCAN", "starting_structure": "a calculated one from the Open Quantum Materials Database"}, "values": {"refractive_index_at_long_wavelengths": 4.89, "electronic_permittivity": 23.9, "refractive_index_at_589_nm": 4.67, "refractive_index_at_589_nm_by_polarisation": {"at 67° from a": 4.24, "along b": 4.67, "at 22° from c": 5.06}, "birefringence_at_long_wavelengths": 0.078, "birefringence_at_589_nm": 0.825, "abbe_number": null, "onset_of_direct_absorption_at_1_per_μm_eV": 1.01, "onset_above_band_gap_eV": 0.4, "onset_of_direct_absorption_at_10_per_μm_eV": 1.15, "direct_absorption_at_589_nm_per_μm": 61, "efficiency_of_an_ideal_solar_cell_0.5_μm_thick_by_direct_absorption_percent": 14.7}, "ground_state": {"method": "r²SCAN", "program": "dft", "energy_above_hull_meV_per_atom": 0, "magnetic_order": "none"}, "notes_on_the_results": {"notes": ["Every transition is moved up by 0.26 eV, which makes the least direct gap 0.96 eV, as in HSE06. The band gap in HSE06 is 0.61 eV, and without phonons nothing is absorbed between the two.", "The transition across r²SCAN's least direct gap, at a point near k = (0.4, 0, −0.6), is forbidden or nearly so: its Kane energy 2|p|²/m is under 0.01 eV. The first transition at that point whose mean Kane energy is 1 eV or more lies 2.11 eV higher.", "The polarisations' onsets lie close together: their spread, from where one reaches 1 per μm to where all do, is 0.02 eV.", "Up to 8 eV, the mean ε₂, smoothed by 0.1 eV, has peaks of 27 at 2.0 eV and 9.2 at 5.7 eV.", "Light of 589 nm lies above the direct gap, so the index there is the real part of a complex one, which we haven't tested and which can change fast with the wavelength. The mean index doesn't rise from 656 nm to 486, where it is 5.04 and 3.87, so it has no Abbe number.", "Sunlight (AM1.5G) offers 61.9 mA/cm² above the band gap of 0.61 eV, of which a film 500 nm thick on a mirror, with no reflection at its front, absorbs 48.1 by direct transitions. With only the radiative loss of a perfect absorber with that gap, a film's efficiency would be 14.7%.", "The remaining notes are on the crystal's structure and ground state.", "Without spin–orbit coupling, a narrow gap in r²SCAN of a compound of Sb, Te, Hg or Tl can be too wide as well as too narrow."]}, "run_times": {"this_property": ["HSE06 single point with band energies (13 atoms, 75 k-points, bands at 11 k-points): 82 s on 16 vCPUs (Intel Xeon).", "r²SCAN single point with independent-particle optics (13 atoms, 144 k-points, 72-point k-mesh for the optics, 190 bands, k·p interpolation between the k-points): 5.6 min on 4 vCPUs (Intel Xeon).", "r²SCAN single point with independent-particle optics (13 atoms, 144 k-points, 1 k-point for the optics, 59 empty bands): 3.2 min on 4 vCPUs (Intel Xeon).", "Together these used 57 vCPU-minutes."]}}